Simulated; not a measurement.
{"formula": "Fe5O7F3", "space_group": "Pmn2_1", "property": "relaxed structure and formation energy", "method": {"name": "r²SCAN+U (U = 2.5 eV on Fe)", "program": "dft", "known_error": "On oxides and halides with a U in our tests, it missed measured formation enthalpies by 0.03 eV per atom and volumes by 1% on average. Its competing phases and elements may have used any of our builds. Put on one zero, their energies agreed within 0.13 meV per atom in nine of ten, but about one magnetic run in fifty ended in another state."}, "notes": ["A learned potential took the relaxation's first steps, and DFT finished it. No distortion of lower symmetry was looked for, except any that an order of spins or orbitals brings, so the crystal may be unstable against one.", "The hull is built from a list of measured and predicted phases of these elements, in the same method. Most of those were relaxed by a learned potential and then loosely by DFT, which in a few left the potential's cell as it was.", "The energies of the metals with a U, and of O₂, F₂ and Cl₂, each have a shift that is fitted to measured formation enthalpies.", "In our tests on fluorides of Cr and Co, the method favoured the metal's higher valence by about 0.2 eV per metal atom, which bears on the energy above the hull.", "A label such as Fe1 counts that element's sites, in the structure's order.", "The formation energy is relative to Fe's fitted energy, O₂'s fitted energy and F₂'s fitted energy.", "In our tests on oxides, the gap in r²SCAN with a U missed measured ones by 0.5 eV on average, and was about as often too wide as too narrow.", "r²SCAN+U can choose the wrong magnetic order, or give one to a crystal that really has none."], "caution": "Some of these results are doubtful; see the notes after them.", "values": {"formation_energy_eV_per_atom": -1.737, "energy_above_hull_meV_per_atom": 101, "band_gap_eV": 0.4, "gap_is_direct": false, "least_direct_gap_eV": 0.44, "density_g_per_cm3": 4.68, "volume_Å3_per_atom": 10.59, "magnetic_order": "antiferromagnetic", "kind_of_order_is_decided_in_this_method": true, "net_moment_μB_per_formula_unit": 0.0, "dimensions_of_bonding": 3, "is_polar": true, "nearest_neighbours_Å": {"Fe–O": 1.86, "Fe–F": 2.06}, "neighbours": {"Fe1": "5 O (2 at 1.89, 2 at 1.92 and 1 at 1.94 Å) and 1 F at 2.08 Å [FeO₅F octahedron, angles 82 to 98°]", "Fe2": "4 O at 1.86 to 2.03 Å and 2 F at 2.06 Å [FeO₄F₂ octahedron, angles 79 to 107°]", "Fe3": "4 O (1 at 1.89, 1 at 1.90 and 2 at 1.92 Å) and 2 F at 2.10 and 2.12 Å [FeO₄F₂ octahedron, angles 78 to 104°]", "O1 and O4": "3 Fe at 1.86 to 1.94 Å", "O2 and O3": "3 Fe at 1.89 to 2.03 Å", "F1": "3 Fe (2 at 2.06 and 1 at 2.08 Å)", "F2": "3 Fe (1 at 2.06, 1 at 2.10 and 1 at 2.12 Å)"}, "shortest_distances_of_other_pairs_Å": {"Fe–Fe": 2.87}, "lowest_mixture_of_other_formulas": [{"formula": "Fe2O3", "space_group": "R-3c", "share_of_atoms": 0.667, "formation_energy_eV_per_atom": -1.703, "structure_is_from": "the Materials Project"}, {"formula": "FeF3", "space_group": "R-3c", "share_of_atoms": 0.267, "formation_energy_eV_per_atom": -2.638, "structure_is_from": "the Materials Project"}, {"formula": "O2", "share_of_atoms": 0.067}], "energy_above_that_mixture_meV_per_atom": 101}, "structure": {"cell": {"a": 14.863, "b": 4.623, "c": 4.625}, "sites": [["Fe", "2a", 0, 0.2195, 0], ["Fe", "4b", 0.1007, 0.7525, 0.4654], ["Fe", "4b", 0.1933, 0.2119, 0.9978], ["O", "2a", 0, 0.9212, 0.2936], ["O", "4b", 0.0954, 0.0429, 0.7945], ["O", "4b", 0.0977, 0.4225, 0.1805], ["O", "4b", 0.204, 0.9337, 0.3042], ["F", "2a", 0, 0.539, 0.6844], ["F", "4b", 0.2012, 0.5483, 0.6946]], "relaxed_in": "r²SCAN+U (U = 2.5 eV on Fe)", "before_relaxation": {"source": "a calculated one from the Materials Project", "space_group": "Pmn2_1", "cell": {"a": 15.214, "b": 4.68, "c": 4.687}, "sites": [["Fe", "2a", 0, 0.2313, 0], ["Fe", "4b", 0.1006, 0.7597, 0.4675], ["Fe", "4b", 0.194, 0.2192, 0.9987], ["O", "2a", 0, 0.9307, 0.2919], ["O", "4b", 0.0959, 0.0475, 0.7918], ["O", "4b", 0.0979, 0.4349, 0.1812], ["O", "4b", 0.2031, 0.9377, 0.3051], ["F", "2a", 0, 0.548, 0.6807], ["F", "4b", 0.2013, 0.5496, 0.6894]]}}, "notes_on_the_results": {"notes": ["Through its 5 O and 1 F, Fe1 shares edges with 2 Fe, and corners with 8 Fe (Fe–O/F–Fe 127 to 134°). Through their 4 O and 2 F, Fe2 and Fe3 each share edges with 2 Fe, and corners with 8 Fe (Fe–O/F–Fe 121 to 136°).", "No other structure of this formula was found to lie lower.", "In its magnetic order, a distortion strains the crystal by up to 0.6% and shifts atoms by up to 0.05 Å, which is averaged out in the structure that is given. Before that averaging, half of Fe3 has 4 O (2 at 1.92, 1 at 1.94 and 1 at 1.98 Å) and half has 4 O at 1.86 to 1.90 Å; Fe1 has 5 O at 1.88 to 1.96 Å; half of Fe2 has 4 O at 1.89 to 2.02 Å and half has 4 O (1 at 1.84, 1 at 1.89 and 2 at 2.04 Å).", "Occupations of the d shells' natural orbitals, out of 1 for each spin, with U = 2.5 eV on Fe: Fe1, majority 0.99 × 3, 0.98, 0.77 and minority 0.35, 0.26, 0.16, 0.14, 0.13; Fe2, majority 0.99 × 3, 0.98, 0.95 and minority 0.26, 0.24, 0.12, 0.11, 0.09; half of Fe3, majority 0.99 × 4, 0.98 and minority 0.27, 0.22, 0.12, 0.10 × 2; half of Fe3, majority 0.99 × 4, 0.80 and minority 0.32, 0.25, 0.17, 0.13, 0.12.", "The electrons with a U may settle in several states, and this is the lowest that a search found in this cell.", "The band gap is indirect, from the zone-boundary point k = (0.5, 0.5, 0) to the zone-boundary point k = (0.5, 0, 0). The least direct gap lies at Γ. Here k is in the reciprocal axes of the conventional cell."]}, "run_times": {"relaxation_and_ground_state": ["The learned potential PET-OMat, first guess at the structure, which DFT may not use (30 atoms): 18 s on 4 vCPUs (AMD EPYC).", "r²SCAN+U single point, 4 runs (30 atoms): from 30 s (80 k-points, light settings) to 51 s (32 k-points, spin-polarised) on 4 vCPUs, summing to 2.9 min.", "r²SCAN+U single point, 99 runs (spin-polarised): from 12 s (30 atoms, 18 k-points, light settings) to 2.3 min (30 atoms, 324 k-points) on 16 vCPUs (AMD EPYC), summing to 64 min.", "r²SCAN+U search for the lowest filling of the orbitals, 3 runs (30 atoms, 12 k-points, spin-polarised, light settings): 37 s to 4.1 min each on 4 vCPUs (AMD EPYC), summing to 7.8 min.", "r²SCAN+U relaxation, 10 runs (30 atoms, spin-polarised): from 77 s (120 k-points, 7 steps) to 5.7 min (140 k-points, 13 steps) on 16 vCPUs (AMD EPYC), summing to 26 min.", "r²SCAN+U single point with band energies, 3 runs (30 atoms, 112 k-points, spin-polarised): from 58 s (bands at 17 k-points) to 4.2 min (bands at 75 k-points) on 16 vCPUs, summing to 8.2 min.", "Together these used 27 vCPU-hours."]}}